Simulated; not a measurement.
{"formula": "Nb3Mn8Rh", "space_group": "P3m1", "property": "plasma frequency and Fermi velocity", "method": {"name": "r²SCAN", "program": "The DFT code and BoltzTraP2 26.3.1", "known_error": "In our tests on 28 metals, its plasma frequencies missed the measured ones by 13% in the median and were mostly too high, most of all in the magnets Fe and FeSn, at 1.7 and 2.6 times the measured."}, "notes": ["BoltzTraP2 interpolated the bands from 1246 irreducible k-points. The sums over the Fermi surface are at 300 K, without spin–orbit coupling, averaged over magnetic domains. The plasma frequency is Drude's, unscreened. All electrons are taken to have one mean free path λ, which isn't calculated. Correlations that make electrons heavier are left out.", "These are the figures of the magnetic order that is given, and can change much with that order.", "The remaining notes are on the crystal's structure and ground state.", "r²SCAN can give a metal moments that are too large, or that the real one lacks, and can choose the wrong order.", "r²SCAN's large moments on Mn made several metals' volumes over 5% too large in our tests."], "caution": "The crystal's structure or ground state is in some doubt; see the notes after the results.", "values": {"plasma_frequency_eV": 0.86, "rms_fermi_velocity_1e5_m_per_s": 0.75, "resistivity_times_mean_free_path_1e-16_ohm_m2": 55.3, "lowest_plasma_frequency_eV": 0.84, "highest_plasma_frequency_eV": 0.87, "resistivity_times_mean_free_path_along_best_axis_1e-16_ohm_m2": 53.5, "resistivity_times_mean_free_path_along_worst_axis_1e-16_ohm_m2": 59.5}, "structure": {"cell": {"a": 5.004, "c": 7.96}, "sites": [["Nb", "1a", 0, 0, 0], ["Nb", "1a", 0, 0, 0.3577], ["Nb", "1b", "1/3", "2/3", 0.5087], ["Mn", "1c", "2/3", "1/3", 0.4319], ["Mn", "1c", "2/3", "1/3", 0.9326], ["Mn", "3d", 0.4942, 0.5058, 0.1809], ["Mn", "3d", 0.8389, 0.1611, 0.6846], ["Rh", "1b", "1/3", "2/3", 0.8663]], "relaxed_in": "r²SCAN", "starting_structure": "a calculated one from the Alexandria database"}, "ground_state": {"method": "r²SCAN", "program": "dft", "energy_above_hull_meV_per_atom": 80, "magnetic_order": "antiferromagnetic"}, "notes_on_the_results": {"notes": ["The plasma frequency is 0.87 eV in the ab plane and 0.84 along c, with a root mean square of 0.86. On their own k-mesh, these sums have 0.72 states per eV and atom at the Fermi level.", "The resistivity times λ is 53.5 × 10⁻¹⁶ Ω m² in the ab plane and 59.5 along c, with a harmonic mean of 55.3.", "The remaining notes are on the crystal's structure and ground state.", "A non-collinear magnetic order, of which none was calculated, is likely to be lower.", "In its magnetic order, a distortion strains the crystal by up to 1.3% and shifts atoms by up to 0.09 Å, which is averaged out in the structure that is given."]}, "run_times": {"this_property": ["r²SCAN single point with band energies, 15 runs (24 atoms, 280 k-points, spin-polarised): from 2.0 min (bands at 70 k-points) to 4.0 min (bands at 249 k-points) on 16 vCPUs (AMD EPYC), summing to 47 min.", "BoltzTraP2, band interpolation and Boltzmann transport, 4 runs (24 atoms, 28 bands): from 6 s (70 irreducible k-points) to 14 s (1,246 irreducible k-points) on 4 vCPUs (Intel Xeon), summing to 34 s.", "Together these used 13 vCPU-hours."]}}